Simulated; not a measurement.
{"material": "amorphous SiO₂/largely crystalline HfO₂ with an oxide layer of 75% Hg and 25% Ta", "family": "dipole layers between amorphous silica and largely crystalline hafnia", "design": {"dopant": "Hg", "codopant": "Ta", "share": 25}, "added_cations_1e14_per_cm2": {"Hg": 5.44, "Ta": 1.81}, "method": "Learned potentials made this structure. NEP89 quenched the two films, and PET-MAD relaxed them, and then, with every mass set to 25 u, melted the middle of the stack at 5000 K, held it at 3200 K for 4.5 ps, cooled it to 1400 K in 9 ps and then to 100 K, and relaxed it. r²SCAN at 500 eV (PAW, Γ point, dipole correction) then relaxed it for up to 12 steps, towards 0.12 eV/Å. Atoms tagged 0 stayed where the potentials put them, and those tagged 2 moved as one body. The undoped stacks' and crystalline oxides' values were calculated beforehand in the DFT code, with the same PAW files. A threshold shift is the vacuum step of a blank, which is the same stack with a layer of HfO₂, less this stack's.", "check_against_measurements": "This method missed its check: for six elements, differences between mean shifts were 0.32 V off, where 0.25 was allowed and predicting no change gives 0.44. That supports a large change's direction, and not its size. The other quantities are unchecked. No measured shift was compared for Hg.", "limits": "There is no silicon channel, gate metal or fixed charge, and the layer was put at the interface by hand. The potentials have no explicit long-range electrostatics. PET-MAD's energies favour large dipoles more than r²SCAN's do, so it probably exaggerates differences between layers. The slab's free faces can set its gap. The melt's height is fixed by an assumed volume for each oxide, which the added thickness mostly repeats.", "note": "This is one small glass. Its step scatters from glass to glass by 0.6 to 1.2 V, depending on the layer, so only the mean of many is a prediction. A state's shares are as the DFT code divides it among the atoms, and another division would give other shares.", "zero_of_the_shifts": "The blank only adds HfO₂ to HfO₂, which should shift nothing, yet its vacuum step lies 0.26 ± 0.05 V from that of the stack with no layer, for an unknown cause. So the zero of these shifts is unsure by about that much, and those from the blank were mostly more negative than the measured ones.", "left_out_of_the_mean_because": "the gap was under 0.2 eV", "r2SCAN": {"vacuum_step_hafnia_less_silica_eV": -1.571, "slab_gap_eV": 0.015, "highest_filled_state_shares": {"O": 0.95, "Si": 0.04, "Hf": 0.0, "Hg": 0.01, "Ta": 0.0}, "lowest_empty_state_shares": {"O": 0.86, "Si": 0.0, "Hf": 0.02, "Hg": 0.11, "Ta": 0.01}, "threshold_shift_V": 0.281, "largest_force_left_eV_per_angstrom": 0.102, "dopants": {"Hg": {"effective_coordination_number": 1.93, "oxygen_bond_angstrom": 2.095, "share_of_its_oxygens_on_Si": 0.33, "share_of_its_oxygens_on_Hf": 0.44}, "Ta": {"effective_coordination_number": 5.39, "oxygen_bond_angstrom": 1.96, "share_of_its_oxygens_on_Si": 0.08, "share_of_its_oxygens_on_Hf": 0.83}}, "Si_O_Si_bridges": 47, "oxygens_on_one_Si": 3, "O_O_bonds": 0}, "structure_from_the_learned_potentials": {"cell_angstrom": [10.5, 10.5, 29.0], "elements": "O O O Si O Si Si Si Si O O O Si O O Si O O Si O Si O O Si O Si O Si O Si O O O O O Si O O Si O Si O O O O O O Si O O O O O O O Si O Si Si Si Si O Si O O O O O Si O O O O Hf O Hf Hf O O O O O O O O O Hf Hf O O O Hf O Hf O O O O Hf O Hf O O O Hf O Hf Hf O O O O Hf Hf Hf O Hf Hf O Hf O O O Hf Hf Hf O O O Hf O Hf O O O O O O O O Hf O O O O O O O O O Hg O O Hg Hg Hg O O Ta O Hg Hg Ta", "tags": "1010011110010111110000110000100011111101010100100001000111101011010101002212212212222111212111222221221121112122122111121111221212211121211112221111111111111111111", "positions_angstrom": [[3.036, 5.489, 9.95], [8.64, 5.703, 7.43], [2.038, 9.738, 9.015], [5.654, 4.928, 6.62], [6.681, 10.021, 8.73], [5.466, 0.557, 8.789], [0.488, 4.358, 11.786], [4.063, 6.607, 10.524], [1.731, 4.91, 9.138], [6.353, 4.644, 8.067], [8.553, 8.902, 7.312], [1.272, 2.999, 12.21], [1.719, 0.686, 8.411], [8.001, 0.883, 11.775], [5.619, 6.248, 10.186], [9.224, 10.394, 11.343], [4.319, 0.433, 10.02], [9.172, 9.074, 12.278], [2.967, 1.622, 5.842], [2.766, 3.223, 5.531], [8.082, 9.222, 8.809], [2.188, 3.916, 7.9], [7.756, 7.815, 9.648], [1.383, 1.606, 11.331], [8.873, 7.211, 5.283], [7.969, 4.474, 8.277], [9.904, 9.843, 5.271], [2.728, 4.519, 6.484], [9.432, 4.11, 12.171], [0.227, 0.651, 5.812], [0.451, 7.987, 6.652], [4.494, 1.259, 5.348], [6.982, 3.358, 11.826], [9.164, 10.011, 9.747], [8.369, 4.388, 9.799], [3.363, 8.866, 8.617], [1.491, 1.678, 9.702], [6.28, 8.154, 11.894], [8.563, 2.838, 5.889], [2.736, 1.046, 11.991], [8.208, 5.837, 5.859], [6.375, 1.703, 9.822], [2.876, 1.287, 7.436], [5.402, 1.326, 12.228], [8.455, 3.114, 7.503], [5.592, 3.574, 5.755], [0.974, 5.757, 12.43], [9.53, 8.482, 6.098], [0.432, 0.506, 7.427], [6.58, 5.996, 5.812], [1.726, 0.815, 5.15], [3.84, 8.095, 9.963], [4.114, 5.325, 6.746], [0.811, 6.047, 8.439], [7.326, 1.817, 5.474], [6.867, 7.112, 10.803], [4.126, 9.522, 12.372], [4.168, 0.426, 11.61], [4.861, 8.132, 12.713], [1.43, 6.865, 7.187], [6.721, 1.805, 11.349], [1.761, 5.754, 6.036], [8.074, 4.457, 11.382], [0.696, 4.289, 10.18], [8.563, 4.352, 5.203], [4.003, 6.838, 12.151], [5.712, 1.647, 7.587], [4.466, 9.784, 7.92], [5.797, 2.002, 6.016], [7.733, 6.017, 11.672], [2.737, 7.598, 7.817], [9.898, 2.016, 5.508], [8.31, 3.03, 22.037], [9.783, 10.029, 23.421], [1.355, 4.369, 15.356], [9.785, 3.029, 23.422], [1.946, 8.279, 22.318], [6.923, 6.388, 18.192], [0.579, 4.777, 23.789], [3.059, 6.529, 22.034], [6.628, 2.725, 18.002], [5.78, 6.531, 21.84], [8.638, 1.28, 23.85], [3.387, 4.779, 23.848], [8.308, 6.532, 22.038], [1.751, 4.642, 20.24], [5.598, 6.405, 19.698], [3.104, 8.103, 18.417], [0.578, 8.28, 23.792], [0.861, 8.282, 14.512], [5.779, 10.029, 21.841], [3.236, 0.975, 17.711], [6.209, 0.07, 14.896], [0.246, 6.748, 19.631], [0.533, 3.028, 21.834], [5.827, 1.278, 23.797], [3.061, 3.029, 22.033], [8.639, 8.281, 23.85], [4.533, 3.028, 23.424], [1.677, 6.507, 18.232], [7.196, 1.28, 22.325], [3.386, 1.28, 23.847], [1.736, 8.247, 20.197], [3.352, 8.195, 16.387], [7.198, 4.78, 22.324], [6.993, 8.244, 20.092], [5.711, 9.96, 19.69], [0.598, 10.067, 19.737], [0.53, 10.028, 21.835], [6.934, 4.739, 20.168], [0.531, 6.53, 21.835], [8.64, 4.782, 23.849], [8.091, 8.19, 18.091], [7.194, 8.28, 22.327], [1.948, 4.777, 22.318], [1.579, 1.395, 20.218], [0.103, 3.081, 16.398], [2.899, 4.74, 18.609], [9.784, 4.996, 19.956], [4.53, 10.028, 23.425], [4.416, 4.608, 19.967], [4.48, 8.215, 19.921], [9.409, 6.615, 18.091], [8.336, 4.929, 18.462], [1.947, 1.279, 22.318], [9.784, 6.53, 23.421], [9.754, 0.928, 19.225], [5.828, 4.778, 23.794], [9.133, 4.318, 16.707], [4.531, 6.528, 23.424], [5.782, 3.028, 21.84], [5.461, 2.864, 19.656], [9.723, 8.579, 19.528], [5.034, 8.077, 14.295], [3.386, 8.279, 23.846], [1.943, 9.931, 18.237], [0.578, 1.28, 23.789], [6.906, 1.305, 20.222], [1.069, 3.501, 18.058], [8.832, 3.037, 19.127], [0.22, 3.028, 19.822], [3.058, 10.029, 22.034], [8.307, 10.03, 22.037], [5.826, 8.279, 23.799], [4.402, 1.13, 19.583], [6.41, 8.398, 16.731], [7.294, 10.215, 18.317], [9.303, 8.969, 16.643], [0.104, 0.69, 11.664], [1.438, 1.398, 16.397], [5.253, 1.943, 14.653], [9.034, 1.644, 16.631], [4.161, 6.31, 18.211], [10.378, 7.476, 12.294], [1.171, 6.434, 15.205], [3.282, 3.556, 14.844], [3.887, 0.396, 15.914], [3.747, 2.995, 17.949], [4.933, 9.153, 15.912], [4.551, 9.776, 17.967], [8.092, 9.889, 15.323], [1.097, 9.997, 15.588], [8.098, 1.469, 18.243]]}, "structure_after_r2SCAN": {"cell_angstrom": [10.5, 10.5, 29.0], "elements": "O O O Si O Si Si Si Si O O O Si O O Si O O Si O Si O O Si O Si O Si O Si O O O O O Si O O Si O Si O O O O O O Si O O O O O O O Si O Si Si Si Si O Si O O O O O Si O O O O Hf O Hf Hf O O O O O O O O O Hf Hf O O O Hf O Hf O O O O Hf O Hf O O O Hf O Hf Hf O O O O Hf Hf Hf O Hf Hf O Hf O O O Hf Hf Hf O O O Hf O Hf O O O O O O O O Hf O O O O O O O O O Hg O O Hg Hg Hg O O Ta O Hg Hg Ta", "tags": "1010011110010111110000110000100011111101010100100001000111101011010101002212212212222111212111222221221121112122122111121111221212211121211112221111111111111111111", "positions_angstrom": [[3.05, 5.496, 9.917], [8.64, 5.703, 7.43], [2.079, 9.744, 9.01], [5.654, 4.928, 6.62], [6.681, 10.021, 8.73], [5.502, 0.604, 8.819], [0.51, 4.311, 11.792], [4.093, 6.589, 10.48], [1.736, 4.91, 9.129], [6.353, 4.644, 8.067], [8.553, 8.902, 7.312], [1.261, 2.936, 12.21], [1.719, 0.686, 8.411], [8.068, 0.844, 11.803], [5.646, 6.222, 10.158], [9.274, 10.333, 11.366], [4.366, 0.424, 10.04], [9.229, 9.003, 12.289], [2.967, 1.622, 5.842], [2.766, 3.223, 5.531], [8.082, 9.222, 8.809], [2.188, 3.916, 7.9], [7.758, 7.812, 9.627], [1.418, 1.554, 11.339], [8.873, 7.211, 5.283], [7.969, 4.474, 8.277], [9.904, 9.843, 5.271], [2.728, 4.519, 6.484], [9.45, 4.104, 12.164], [0.227, 0.651, 5.812], [0.451, 7.987, 6.652], [4.494, 1.259, 5.348], [7.021, 3.321, 11.837], [9.148, 10.008, 9.761], [8.376, 4.367, 9.798], [3.374, 8.847, 8.609], [1.503, 1.656, 9.714], [6.295, 8.144, 11.853], [8.563, 2.838, 5.889], [2.791, 1.032, 12.002], [8.208, 5.837, 5.859], [6.451, 1.673, 9.845], [2.876, 1.287, 7.436], [5.478, 1.25, 12.255], [8.455, 3.114, 7.503], [5.592, 3.574, 5.755], [1.017, 5.679, 12.49], [9.53, 8.482, 6.098], [0.432, 0.506, 7.427], [6.58, 5.996, 5.812], [1.726, 0.815, 5.15], [3.908, 8.097, 9.932], [4.114, 5.325, 6.746], [0.811, 6.047, 8.439], [7.326, 1.817, 5.474], [6.887, 7.086, 10.779], [4.161, 9.489, 12.416], [4.217, 0.393, 11.637], [4.89, 8.074, 12.68], [1.43, 6.865, 7.187], [6.788, 1.765, 11.39], [1.761, 5.754, 6.036], [8.092, 4.442, 11.377], [0.723, 4.289, 10.192], [8.563, 4.352, 5.203], [4.009, 6.817, 12.099], [5.712, 1.647, 7.587], [4.494, 9.794, 7.913], [5.797, 2.002, 6.016], [7.741, 6.0, 11.662], [2.737, 7.598, 7.817], [9.898, 2.016, 5.508], [8.577, 2.374, 22.091], [10.051, 9.372, 23.476], [1.421, 3.826, 15.352], [10.052, 2.373, 23.476], [2.213, 7.622, 22.373], [7.154, 5.767, 18.253], [0.846, 4.121, 23.844], [3.326, 5.872, 22.088], [6.889, 2.119, 18.095], [6.047, 5.874, 21.894], [8.905, 0.624, 23.904], [3.654, 4.123, 23.902], [8.575, 5.876, 22.092], [1.982, 4.008, 20.285], [5.825, 5.772, 19.776], [3.341, 7.462, 18.504], [0.846, 7.623, 23.846], [0.872, 7.776, 14.706], [6.046, 9.373, 21.895], [3.446, 0.362, 17.933], [6.426, -0.362, 15.047], [0.501, 6.081, 19.679], [0.8, 2.372, 21.888], [6.095, 0.622, 23.851], [3.329, 2.373, 22.088], [8.906, 7.625, 23.905], [4.8, 2.372, 23.478], [1.923, 5.864, 18.272], [7.464, 0.624, 22.38], [3.653, 0.624, 23.901], [1.982, 7.594, 20.239], [3.595, 7.605, 16.444], [7.465, 4.124, 22.378], [7.251, 7.594, 20.124], [5.971, 9.326, 19.769], [0.834, 9.408, 19.802], [0.797, 9.372, 21.889], [7.164, 4.076, 20.199], [0.798, 5.873, 21.889], [8.907, 4.125, 23.904], [8.316, 7.515, 18.186], [7.462, 7.624, 22.381], [2.216, 4.121, 22.373], [1.866, 0.746, 20.193], [0.331, 2.47, 16.452], [3.15, 4.118, 18.674], [10.008, 4.363, 20.008], [4.797, 9.372, 23.479], [4.646, 4.001, 20.052], [4.73, 7.583, 19.996], [9.656, 5.955, 18.096], [8.551, 4.268, 18.543], [2.214, 0.623, 22.372], [10.051, 5.873, 23.476], [9.977, 0.255, 19.32], [6.095, 4.122, 23.848], [9.293, 3.628, 16.767], [4.798, 5.871, 23.478], [6.05, 2.372, 21.894], [5.703, 2.262, 19.742], [9.963, 7.91, 19.55], [5.101, 7.87, 14.243], [3.653, 7.623, 23.9], [2.158, 9.262, 18.278], [0.846, 0.624, 23.844], [7.177, 0.66, 20.256], [1.301, 2.928, 18.093], [9.111, 2.392, 19.201], [0.496, 2.399, 19.884], [3.325, 9.373, 22.089], [8.574, 9.374, 22.092], [6.094, 7.623, 23.853], [4.666, 0.492, 19.705], [6.658, 7.805, 16.706], [7.55, 9.552, 18.367], [9.512, 8.387, 16.673], [0.177, 0.584, 11.675], [1.652, 0.817, 16.548], [5.419, 1.482, 14.845], [9.252, 1.002, 16.7], [4.412, 5.69, 18.269], [10.435, 7.402, 12.357], [1.235, 5.88, 15.248], [3.413, 3.083, 14.865], [4.108, -0.131, 16.077], [4.001, 2.361, 18.084], [5.12, 8.638, 16.006], [4.785, 9.159, 18.065], [8.255, 9.386, 15.469], [1.271, 9.484, 15.706], [8.339, 0.829, 18.362]]}, "run_times": ["melt and quench of 2 cells with the learned potential PET-MAD, 64 runs (163 atoms): 2,090 to 4,747 s each on 4 vCPUs (AMD EPYC, Intel Xeon).", "r²SCAN relaxation, 121 runs (163 atoms): 178 to 1,068 s each on 16 vCPUs (AMD EPYC, Intel Xeon).", "HSE06 single point, 3 runs (163 atoms): 569 to 988 s each on 16 vCPUs (AMD EPYC, Intel Xeon)."]}